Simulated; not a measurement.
{"material": "Fd-3m TiW(100) [bcc (100)] on Fm-3m HoTe(100)", "family": "joints between two conductors", "design": {"substrate": "HoTe", "film": "TiW", "fit": 1}, "method": "One abrupt interface between two stoichiometric slabs in vacuum, at 0 K, with the film strained to the substrate. Indices are on the axes of each space group's standard setting. Each crystal was relaxed beforehand in r²SCAN+rVV10 in VASP. The learned potential PET-MAD ranked its faces and endings, and with D3 chose the arrangement, and but for magnetic metals and some other magnets set the film's thinning and inner displacements and each slab's far face, which DFT holds as they are. r²SCAN+rVV10 in our DFT code (PAW, 480 eV, dipole correction) relaxed up to 6 Å on each side of the interface, and the same atoms of each slab alone, for up to three pairs of endings. The values are those of the pair with the highest work of separation less the cost of its two cuts, which is the potential's less what the bare slabs gain in DFT.", "check_against_measurements": {"summary": "The works were compared with published values for 30 pairs. The 6 pairs of solid elements, whose values rest on estimated surface energies, were 0.27 J/m² off (root mean square), but the 24 of a metal on a carbide, nitride or boride, mostly measured as liquid drops and then raised by 28% (the median by which the solid metals' calculated surface energies exceed their liquids' measured surface tensions), were 1.3 J/m² too high on average, and their differences hardly beat predicting none (1.15 against 1.26 J/m²). The work functions of 41 faces, nearly all of elements, were 0.31 eV off, and 0.11 eV too low on average. Works between other compounds, and the distance, are unchecked. About a fifth of the library was added after this comparison: most of its magnets, ordered alloys and semimetals, every crystal of over 24 atoms, and those with Pr, Nd or a noble gas.", "properties": {"work of separation": {"bar": "missed, with an error in a change of 1.18 J/m², against a bar of 0.45 and 1.44 for predicting no change", "least_change_taken_as_resolved": "1.45 J/m²"}, "contact potential": {"bar": "missed, with an error in a change of 0.41 eV, against a bar of 0.30 and 0.82 for predicting no change", "least_change_taken_as_resolved": "0.45 eV"}}}, "known_limit": "Where our DFT code holds a lanthanide's 4f shell in the core, it uses pslibrary's PAW files with an added f projector. That projector was set by agreement with VASP, so a repeat in VASP isn't wholly independent.", "warnings": ["The 4f electrons of Ho are held in the core, as for a trivalent atom, by pslibrary's PAW files with an added f projector that was set by agreement with VASP.", "TiW is a small ordered cell, which stands for a crystal whose mixed atoms are usually disordered.", "Nothing tests how far the two crystals would react in time, or whether this interface could be grown. Other faces, endings or oxygen contents can give very different values."], "caution": "Some of these results are doubtful; see the notes after them.", "substrate": {"formula": "HoTe", "space_group": "Fm-3m", "lattice_lengths_A": [6.089, 6.089, 6.089], "face": "(100)", "cells_in_the_ending": 1, "outer_planes_before_relaxing": "HoTe, HoTe at 3.0 Å", "on_the_relaxed_bare_face": "each element's outermost atom lies at a depth of 0.0 Å for Te and 0.7 Å for Ho", "bare_work_function_eV": 3.33}, "film": {"formula": "TiW", "space_group": "Fd-3m", "lattice_lengths_A": [6.341, 6.341, 6.341], "face": "(100)", "cells_in_the_ending": 1, "outer_planes_before_relaxing": "TiW, TiW at 1.6 Å", "on_the_relaxed_bare_face": "each element's outermost atom lies at a depth of 0.0 Å for Ti and 0.3 Å for W", "note": "The lattice lengths are the unstrained crystal's, and the bare levels the strained film's.", "bare_work_function_eV": 4.14}, "fit": "1 cell of TiW(100) on 1 of HoTe(100), with [01-1] along [011], in 18.5 Å² and 24 atoms; the film is strained by −4.0% and −4.0% in the plane and +4.6% along its normal", "values": {"work_of_separation_J_per_m2": 2.2, "shortest_distance_across_A": 2.85, "contact_potential_eV": 0.8}, "standard_errors": {}, "definitions": {"work_of_separation_J_per_m2": "The energy to part the interface into two relaxed slabs, with the film still strained.", "shortest_distance_across_A": "The shortest distance between an atom of the substrate and one of the film.", "contact_potential_eV": "The film's work function less the substrate's, on the bare faces that join."}, "search": ["the learned potential PET-MAD, with D3's dispersion, relaxed 32 placings, and has a work of separation of 2.27 J/m² for this one", "HoTe ends, before relaxing and in one cell of its face, in HoTe, HoTe at 3.0 Å", "TiW ends, before relaxing and in one cell of its face, in TiW, TiW at 1.6 Å", "TiW's indices are on its ordered cell's axes, and its (100) is the (100) face of its parent bcc", "the potential has no spin, and was given Y in place of Ho"], "other_endings": [], "bonding": "shortest distance across 2.85 Å (Ti–Te, the film's atom first); contacts within 1.17 times their covalent radii and 0.7 Å of both atoms' shortest: Ti–Te 10.8 per nm² at 2.85–2.86 Å, W–Te 10.8 per nm² at 2.94 Å, Ti–Ho 10.8 per nm² at 3.26 Å, W–Ho 10.8 per nm² at 3.36 Å", "structure": {"cell_A": [[4.305, 0.0, 0.0], [0.0, 4.305, 0.0], [0.0, 0.0, 38.4]], "symbols": "Ho Te Ho Te Ho Te Ho Te Ti W Ti W Ti W Ti W Ti W Ti W Ti W Ti W", "substrate_atoms": 8, "positions_from_the_learned_potential_A": [[2.16, 2.12, 8.15], [0.01, 4.27, 7.46], [0.01, 4.27, 10.57], [2.16, 2.12, 11.11], [2.15, 2.12, 14.34], [4.3, 4.27, 13.79], [4.29, 4.26, 16.88], [2.14, 2.11, 17.43], [4.28, 4.26, 30.94], [2.14, 2.1, 30.67], [2.13, 4.26, 29.22], [4.29, 2.11, 29.21], [2.13, 2.11, 27.58], [4.28, 4.26, 27.56], [4.28, 2.11, 25.92], [2.13, 4.26, 25.92], [4.29, 4.26, 24.28], [2.13, 2.11, 24.27], [2.14, 4.26, 22.61], [4.29, 2.11, 22.62], [2.13, 2.11, 21.02], [4.29, 4.26, 20.95], [4.3, 2.11, 19.32], [2.14, 4.26, 19.4]], "relaxed_positions_A": [[2.16, 2.12, 8.15], [0.01, 4.27, 7.46], [0.01, 4.27, 10.57], [2.16, 2.12, 11.11], [2.15, 2.12, 14.33], [4.3, 4.27, 13.75], [4.3, 4.26, 16.82], [2.14, 2.11, 17.4], [4.29, 4.27, 30.97], [2.15, 2.11, 30.71], [2.14, 4.26, 29.26], [4.29, 2.11, 29.25], [2.14, 2.11, 27.62], [4.29, 4.26, 27.59], [4.29, 2.11, 25.96], [2.14, 4.26, 25.96], [4.29, 4.26, 24.27], [2.14, 2.11, 24.28], [2.14, 4.26, 22.56], [4.29, 2.11, 22.61], [2.14, 2.11, 20.99], [4.29, 4.26, 20.98], [4.29, 2.11, 19.28], [2.14, 4.26, 19.4]], "largest_force_eV_per_A": 0.041}, "notes_on_the_results": {"warnings": ["In the joined cell, through much of the slab of HoTe, some distances between neighbours have changed by about 0.3 Å beyond any strain, so it may no longer have the structure that is named."]}, "run_times": ["structure search with the learned potential PET-MAD and D3 (24 atoms): 108 s on 16 vCPUs (Intel Xeon).", "r²SCAN+rVV10 relaxation of a slab in our DFT code, 3 runs (8 to 24 atoms): 22 to 122 s each on 16 vCPUs (Intel Xeon).", "r²SCAN+rVV10 single point of a slab in our DFT code, 3 runs (8 to 24 atoms): 16 to 66 s each on 16 vCPUs (Intel Xeon)."]}